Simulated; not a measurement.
{"title": "Diffusion of Ru through ZrN, by N vacancies", "series": ["Guests in ZrN, on the N site", "Ru in conducting nitrides, on a non-metal's site"], "method": "Plane-wave PAW DFT in our DFT code, in a neutral periodic cell of the ideal crystal, of fixed size, at 0 K, with no zero-point energy or spin–orbit coupling. The learned potential PET-OMat-S 1.0 proposed starting structures, and gives none of the values. r²SCAN relaxed them with quicker settings: a 2×2×2 k-mesh, a smearing of 0.2 eV, coarser grids, larger cores for a host's late metals, and plane waves that fade out around 390 eV. r²SCAN's energies are single points at those structures, on a 6×6×6 mesh (interpolated from a coarser one) with that cutoff at 510 eV and a search for lower electronic and magnetic states, and are extrapolated from a smearing of 0.1 eV to none. PBEsol, RPBE and optB86b-vdW gave single points on the coarse mesh, with spin only where r²SCAN has moments and with those structures stretched to each one's own lattice, and take r²SCAN's correction for the mesh. HSE06 did likewise at r²SCAN's lattice, for r²SCAN's lowest form and highest saddle alone, though a hybrid on so coarse a mesh is unreliable in a conductor.", "search": "The potential found 4 forms and tried 45 paths between them. r²SCAN then made 6 relaxations, screened the saddles that could matter by single points, and made 5 climbing-image elastic bands, from bent starts. No saddle's vibrations were calculated. The search allows one vacancy, within 5.9 Å of the guest, and at most one host atom on a wrong site, so it leaves out clusters of vacancies. This is diffusion through the perfect lattice, while in a real film grain boundaries are often much faster.", "definitions": "The migration barrier is the highest saddle of the lowest path found on which the guest can travel without end, over the defect's lowest form. The pair has to travel as a whole, so the vacancy must also get round the guest, or leave it and come back. A binding energy is positive where the two attract. The activation energies are the highest saddle over the lone guest on its site, with and without the cost of making the vacancy, and hold at low temperature while few guests are paired. But where a vacancy costs less than the binding energy, most guests on these sites are paired in equilibrium, so the one with equilibrium vacancies counts from the pair, and equals the migration barrier. Clusters aren't allowed for. A guest that prefers another sort of site has to pay that difference too. A removed host atom goes to a reservoir at either of two limits. Each is where the host meets that pure element (hexagonal close-packed Zr; N₂ gas) or, if that comes first, where the other element's vacancies cost nothing. Each method has its own limits, which are named as in r²SCAN. These are outer bounds, which ignore antisites, the host's other compounds and any that the guest would form. A relaxation volume is by how much the defect would swell a free crystal, and directions are on the conventional cell's three axes.", "known_errors": "Against measurements, the main method's activation energies with equilibrium vacancies, taken at a pure element's chemical potential or midway between the two and not at these records' narrower limits, were 51% off on average (2.25 eV, and at worst 101% too high, for Mo in MoSi₂) for 10 cases in TiC, ZrC, NbC, NiAl, MoSi₂, TiSi₂, CoSi₂ and TiN, and 9 were too high. That misses our mark for the values. The other functionals erred alike. The cell's size and the search's limits explain a part. The rest, which wasn't tested, is probably that real samples are off stoichiometry, and diffuse by clusters of defects or along boundaries. So diffusion in a real film may be many decades faster. The barrier wasn't checked apart from the other terms. In tests, a final mesh 1.6 times as dense moved 9 barriers by 0.01 eV on average (0.4% of their size, and 0.03 eV at most), and 21 vacancies' formation energies by 0.03 eV on average (1.4% of their size, and 0.13 eV at most). Cells of twice the size moved 14 barriers by 0.09 eV on average (3.0% of their size, and 0.39 eV at most), and 12 vacancies' formation energies by 0.07 eV on average (2.3% of their size, and 0.29 eV at most). VASP in our DFT code's place moved 7 barriers by 0.01 eV on average (0.3% of their size, and 0.02 eV at most), and 4 vacancies' formation energies by 0.01 eV on average (0.3% of their size, and 0.02 eV at most). The search can miss a lower path or form. Of 53 routes that a test searched again, twice as hard and with other potentials, 4 ended with a saddle or a resting form over 0.1 eV lower, and 2 with one that much higher, by up to 23% of the barrier. Binding energies are less sure in proportion. The denser mesh moved 7 of them by 0.03 eV on average (9% of their size, and 0.06 eV at most), and the larger cells moved 10 by 0.04 eV (10%, and 0.14 eV at most).", "host": {"name": "ZrN", "structure": "rock salt", "space_group": "Fm-3m (225)", "r²SCAN lattice constants, Å": [4.586, 4.586, 4.586], "r²SCAN bulk modulus, GPa": 262, "supercell": "128 sites, at least 12.97 Å from their images", "formation energy, eV per atom": {"r²SCAN": -1.94, "PBEsol": -1.94, "RPBE": -1.54, "optB86b-vdW": -1.95}, "r²SCAN mean Bader charges, e": {"Zr": 1.98, "N": -1.98}, "r²SCAN chemical potentials, in eV from the pure elements'": {"Zr-rich (where N vacancies cost nothing)": {"Zr": -0.4, "N": -3.48}, "N-rich (where Zr vacancies cost nothing)": {"Zr": -2.62, "N": -1.26}}}, "values": {"migration barrier, eV": {"r²SCAN": 3.12, "PBEsol": 3.08, "RPBE": 2.83, "optB86b-vdW": 3.11, "HSE06": 2.99}, "vacancy's formation energy, eV": {"against pure N": {"r²SCAN": 3.48, "PBEsol": 3.4, "RPBE": 2.63, "optB86b-vdW": 3.5}, "Zr-rich (where N vacancies cost nothing)": {"r²SCAN": 0.0, "PBEsol": 0.0, "RPBE": 0.0, "optB86b-vdW": 0.0}, "N-rich (where Zr vacancies cost nothing)": {"r²SCAN": 2.22, "PBEsol": 2.97, "RPBE": 1.97, "optB86b-vdW": 2.82}}, "activation energy with equilibrium vacancies, eV": {"Zr-rich (where N vacancies cost nothing)": {"r²SCAN": 3.12, "PBEsol": 3.08, "RPBE": 2.83, "optB86b-vdW": 3.11}, "N-rich (where Zr vacancies cost nothing)": {"r²SCAN": 5.31, "PBEsol": 6.02, "RPBE": 4.78, "optB86b-vdW": 5.91}}, "binding energy of the lowest pair, eV": {"r²SCAN": 0.02, "PBEsol": 0.03, "RPBE": 0.01, "optB86b-vdW": 0.02}, "activation energy at a fixed concentration of vacancies, eV": {"r²SCAN": 3.1, "PBEsol": 3.05, "RPBE": 2.81, "optB86b-vdW": 3.09}, "r²SCAN binding energy of a pair 5.62 Å apart, eV": 0.01, "the path's highest hop that moves the guest": {"in which": "the guest moves 3.02 Å", "its top over the lowest pair, eV": {"r²SCAN": 1.79, "PBEsol": 1.77, "RPBE": 1.67, "optB86b-vdW": 1.81}}, "directions": "That barrier is for travel in all three dimensions.", "agreement": "r²SCAN, PBEsol, RPBE and optB86b-vdW put the migration barrier from 2.83 to 3.12 eV, a spread of 9% of r²SCAN's value."}, "rates": {"about": "Each is log₁₀ of a rate in s⁻¹, as ν exp(−E/kT) with that functional's energy. ν is 17 THz, the frequency in a sine-shaped well of the limiting hop's r²SCAN height, length and mass. That leaves out the entropy and the number of equivalent hops, which can add two or more decades, and an error of 0.1 eV is 0.75 decades at 400 °C.", "one pair's passages over the highest saddle": {"100 °C": {"r²SCAN": -28.9, "PBEsol": -28.3, "RPBE": -25.0, "optB86b-vdW": -28.7}, "400 °C": {"r²SCAN": -10.1, "PBEsol": -9.8, "RPBE": -8.0, "optB86b-vdW": -10.0}, "800 °C": {"r²SCAN": -1.4, "PBEsol": -1.2, "RPBE": -0.1, "optB86b-vdW": -1.4}}}, "the lowest form, in r²SCAN": {"form": "The guest is on a site of N, 0.11 Å from its centre. Empty site: N (3.1 Å from the guest).", "guest's nearest atoms' distances, Å": {"Zr": [2.42, 2.42, 2.43, 2.44, 2.49, 2.49]}, "guest's Bader charge, e": -1.99, "guest's Bader volume, Å³": 21.1, "guest's moment, μB": 0.0, "relaxation volume, Å³": 15.9, "atoms around the guest (x y z from it, Å)": "Zr 0.00 -0.15 2.41; Zr 0.00 2.41 -0.15; Zr -2.43 -0.08 -0.08; Zr 2.43 -0.08 -0.08; Zr 0.00 -0.08 -2.49; Zr 0.00 -2.49 -0.08; N -2.34 -0.09 2.26; N 2.34 -0.09 2.26; N -2.34 2.26 -0.09; N 2.34 2.26 -0.09; N 0.00 -2.42 2.27; N 0.00 2.27 -2.42; N 2.33 -2.41 -0.08; N 2.33 -0.08 -2.41; N -2.33 -2.41 -0.08; N -2.33 -0.08 -2.41; N 0.00 -2.40 -2.40"}, "the highest saddle, in r²SCAN": {"on a hop in which": "an atom of N moves 1.97 Å", "that atom's nearest atoms' distances, Å": {"Zr": [2.01, 2.05, 2.1, 2.62], "Ru": [2.08], "N": [2.58]}, "guest's nearest atoms' distances, Å": {"N": [2.08], "Zr": [2.41, 2.43, 2.45, 2.46, 2.52, 2.53]}, "guest's Bader charge, e": -1.52, "guest's Bader volume, Å³": 19.0, "guest's moment, μB": 0.0, "relaxation volume, Å³": 21.9, "atoms around the guest (x y z from it, Å)": "N 1.32 0.73 1.44; Zr -0.02 -2.41 -0.07; Zr -2.42 0.03 -0.06; Zr 0.05 2.45 -0.06; Zr 0.00 0.02 -2.46; Zr -0.18 -0.06 2.52; Zr 2.52 0.03 -0.15; N 2.32 -2.29 -0.06; N -0.04 -2.32 2.30; N -2.36 -2.32 -0.05; N -2.34 2.34 -0.06; N -2.41 -0.01 2.30; N 0.00 -2.32 -2.40; N -0.01 2.36 -2.37; N 2.34 0.02 -2.41; N -2.35 0.03 -2.40; N 2.40 2.44 -0.16"}, "path": {"about": "Energies here are r²SCAN's with the quicker settings, over form A, which is the lowest with the final ones. These hops can be repeated without end, and each round advances the guest by 1.62 Å along [1 0 1] on average.", "forms": {"A": {"energy, eV": 0.0, "form": "The guest is on a site of N, 0.11 Å from its centre. Empty site: N (3.1 Å from the guest)."}, "B": {"energy, eV": 2.85, "form": "The guest is on a site of N, 0.08 Å from its centre. Empty or shared sites: N (3.3 Å from the guest), N (3.3 Å from the guest). An atom of N (2.0 Å from the guest) lies off the sites, 2.03 Å from an atom of Zr."}}, "hops": [{"from": "A", "to": "B", "in which": "an atom of N moves 1.97 Å", "top, eV": 3.11}, {"from": "B", "to": "A", "in which": "an atom of N moves 1.97 Å", "top, eV": 3.11}, {"from": "A", "to": "A", "in which": "the guest moves 3.02 Å", "top, eV": 1.76}]}, "run_times": ["r²SCAN relaxation of the perfect supercell, in our DFT code (128 atoms): 57 s on 16 vCPUs (AMD EPYC).", "r²SCAN single points at the full cutoff, on the fine mesh with a search for lower electronic states, and on the coarse mesh, in our DFT code, 7 runs (127 to 128 atoms): 739 to 1,565 s each on 16 vCPUs (AMD EPYC, Intel Xeon).", "single points in PBEsol, RPBE, optB86b-vdW, in our DFT code, 4 runs (127 to 128 atoms): 121 to 983 s each on 8 vCPUs (AMD EPYC, Intel Xeon).", "relaxations of a reference crystal or molecule in each functional, in our DFT code, 8 runs (2 atoms): 6 to 17 s each on 8 vCPUs (AMD EPYC).", "a search for forms and paths with the learned potential PET-OMat-S 1.0, which only proposes structures (127 atoms): 1,016 s on 8 vCPUs (AMD EPYC).", "a stretch of the search for the lowest path, which is many r²SCAN relaxations and elastic bands, in our DFT code (127 atoms): 2,335 s on 16 vCPUs (AMD EPYC).", "single points in HSE06, in our DFT code (127 atoms): 56 s on one H200.", "a search for single sites' forms with the learned potential PET-OMat-S 1.0, which only proposes structures, 2 runs (127 to 128 atoms): 207 to 353 s each on 4 vCPUs (AMD EPYC).", "r²SCAN relaxations of one site, in our DFT code, 2 runs (127 to 128 atoms): 57 to 311 s each on 8 vCPUs (AMD EPYC)."]}